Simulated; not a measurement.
{"formula": "MnRuPdGa", "space_group": "F-43m", "property": "magnetic ground state among collinear orders", "method": {"name": "r²SCAN", "program": "dft", "known_error": "On metals of V to Ni other than oxides and halides in our tests, it told rightly whether a magnet has a net moment or is an antiferromagnet in 82 of 96, made strong magnets' net moments 14% too large on average, and gave moments to 13 of 22 that have no magnetic order. Its competing phases and elements may have used any of our builds. Put on one zero, their energies agreed within 0.13 meV per atom in nine of ten, but about one magnetic run in fifty ended in another state."}, "notes": ["The moments are spins alone, and a site's is that within a sphere whose radius is about 0.4 of its atom's shortest bond.", "Plain r²SCAN's moments in the antiferromagnetic metals that we tested were about right where the measured ones are large, but 1 to 2 μB too high where those are about 2 μB or less. Plain r²SCAN also gives moments, small or large, to many metals that have no magnetic order."], "caution": "Some of these results are doubtful; see the notes after them.", "values": {"magnetic_order": "antiferromagnetic", "kind_of_order_is_decided_in_this_method": true, "net_moment_μB_per_formula_unit": 0.0, "site_moments_μB": {"Mn": [3.84, -3.84], "Ru": [0.08, -0.08], "Pd": [0.1, -0.1]}, "list_of_orders": [{"order": "the ground state's order (spins opposed in half of the Mn–Mn pairs at 4.29 Å and all at 6.06 Å)", "energy_meV_per_magnetic_atom": -9.2}, {"order": "parallel spins", "energy_meV_per_magnetic_atom": 0}, {"order": "spins opposed in 2/3 of the Mn–Mn pairs at 4.29 Å and 1/3 at 6.06 Å", "energy_meV_per_magnetic_atom": 15.9}, {"order": "spins opposed in 2/3 of the Mn–Mn pairs at 4.29 Å and none at 6.06 Å", "energy_meV_per_magnetic_atom": 23}]}, "structure": {"cell": {"a": 6.064}, "sites": [["Mn", "4a", 0, 0, 0], ["Ru", "4c", 0.25, 0.25, 0.25], ["Pd", "4d", 0.75, 0.75, 0.75], ["Ga", "4b", 0.5, 0.5, 0.5]], "relaxed_in": "r²SCAN", "starting_structure": "a calculated one from the Alexandria database"}, "ground_state": {"method": "r²SCAN", "program": "dft", "energy_above_hull_meV_per_atom": 43}, "notes_on_the_results": {"notes": ["By their coarse meshes of k-points, the list's energies can be several meV off.", "Spins are opposed in half of the Mn–Mn pairs at 4.29 Å and in all at 6.06 Å. The spins form alternating (111) layers, 3.5 Å apart.", "This is the lowest state found from four collinear starts. The list's distances and energies, per Mn, are from rougher runs with fewer k-points, on the structure relaxed from parallel spins. With the two compared states relaxed and with the full k-points, this state lies 6.4 meV per Mn below parallel spins.", "In its magnetic order, a distortion shifts atoms by up to 0.01 Å, which is averaged out in the structure that is given."]}}